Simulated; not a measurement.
{"formula": "PdAuF5", "space_group": "P-1", "property": "altermagnetism and spin splitting", "method": {"name": "r²SCAN", "program": "dft", "known_error": "Its classing of a given order agreed with a second analysis for all 137 antiferromagnets in our tests, so it is as sure as the calculated order and structure."}, "notes": ["These values belong to the calculated collinear order, which may well not be the real one, and another order would have others.", "In the calculated order, spins are opposed in all of the Pd–Pd pairs at 4.15 Å and in none at 5.02 Å. The real crystal's pattern can be another.", "The values leave out spin–orbit coupling.", "The remaining notes are on the crystal's structure and ground state.", "r²SCAN can choose the wrong magnetic order, or give one to a crystal that really has none."], "caution": "The crystal's structure or ground state is in some doubt; see the notes after the results.", "structure": {"cell": {"a": 4.147, "b": 5.016, "c": 5.571, "alpha": 91.38, "beta": 101.3, "gamma": 110.84}, "sites": [["Pd", "1a", 0, 0, 0], ["Au", "1g", 0, 0.5, 0.5], ["F", "1d", 0.5, 0, 0], ["F", "2i", 0.1455, 0.3907, 0.8242], ["F", "2i", 0.2005, 0.249, 0.3603]], "relaxed_in": "r²SCAN", "starting_structure": "a calculated one, made by putting other elements into a structure from the Materials Project or the Crystallography Open Database and relaxing it with the learned potential PET-OMat"}, "values": {"is_altermagnet": false, "largest_spin_moment_within_a_sphere_μB": 1.25}, "ground_state": {"method": "r²SCAN", "program": "dft", "energy_above_hull_meV_per_atom": 27, "magnetic_order": "antiferromagnetic"}, "notes_on_the_results": {"notes": ["It isn't an altermagnet, since a translation takes one spin's atoms to the other's, which makes the two spins' bands the same at every k-point. None of the orders that were searched is one.", "The remaining notes are on the crystal's structure and ground state.", "Without a U, the gap in r²SCAN of a compound with moments on an open d shell can be several times too narrow."]}}